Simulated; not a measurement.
{"formula": "ZrVAl", "space_group": "Imma", "property": "orbital make-up of the electronic states", "method": {"name": "r²SCAN, with Löwdin's projections of the states", "program": "our DFT code", "known_error": "In our tests on 61 crystals, our DFT code and VASP agreed within 0.05 eV on a centre and 1 point on a share nine times in ten, but another choice of orbitals often changes a share by 10 to 60% of itself, and typically moves a centre by 0.1 eV, or by 0.3 for an early metal's d and 0.7 for a metal's p."}, "notes": ["Our DFT code projects the states on free atoms' orbitals, made orthogonal by Löwdin's method, and our own script averages over energy, so counts and shares are approximate.", "A shell's centre is the mean energy of the middle 80% of its filled states, over all its element's atoms, and its marks are the means around their 10% and 90% points. Its count includes its share of the bonds, so a formally empty shell has one too.", "Energies are from the Fermi level, and states are counted down to −17 eV. A shell may have gaps between its marks, so its centre is a mean and needn't be a level. Weight in a distant band can pull a mark far out, and the centre too.", "Densities of states are of both spins, and are converged to about 5%, except beside narrow peaks and in dips. Those at the Fermi level are averaged over about 0.1 eV, so beside a steep edge they take in its tail.", "The rest of the states lies in shells that aren't named, such as most elements' outer s, or in no orbital, as between the atoms. Most metals' empty p shells aren't projected on, so their neighbours' counts and shares take in part of that weight.", "The remaining notes are on the crystal's structure and ground state.", "r²SCAN can give a metal moments that are too large, or that the real one lacks, and can choose the wrong order.", "r²SCAN's large moments on V made several metals' volumes over 5% too large in our tests."], "caution": "The crystal's structure or ground state is in some doubt; see the notes after the results.", "values": {"filled_shells": {"Zr 4d": {"electrons_per_atom": 3.0, "centre_eV": -1.59, "lower_mark_eV": -4.0, "upper_mark_eV": -0.3}, "V 3d": {"electrons_per_atom": 3.9, "centre_eV": -1.37, "lower_mark_eV": -2.9, "upper_mark_eV": -0.5}, "Al 3p": {"electrons_per_atom": 2.5, "centre_eV": -2.6, "lower_mark_eV": -5.5, "upper_mark_eV": -0.8}}, "states_at_the_fermi_level_per_eV_per_atom": 0.61, "mean_states_per_eV_per_atom_in_ranges_from_the_fermi_level": {"−1.5 to 0 eV": 1.13, "−0.3 to 0 eV": 0.63, "0 to 0.3 eV": 0.8, "0 to 1.5 eV": 0.81}, "shares_at_the_fermi_level_percent": {"Zr 4d": 47, "V 3d": 33, "Al 3p": 7, "the rest": 13}, "states_at_the_fermi_level_per_eV_per_atom_of_its_element": {"Zr 4d": 0.87, "V 3d": 0.6, "Al 3p": 0.14}}, "structure": {"cell": {"a": 5.261, "b": 5.375, "c": 7.592}, "sites": [["Zr", "4e", 0, 0.25, 0.6147], ["V", "4c", 0.25, 0.25, 0.25], ["Al", "4a", 0, 0, 0]], "relaxed_in": "r²SCAN", "starting_structure": "a calculated one from the Alexandria database"}, "ground_state": {"method": "r²SCAN", "program": "our DFT code", "energy_above_hull_meV_per_atom": 37, "magnetic_order": "ferrimagnetic"}, "notes_on_the_results": {"notes": ["Within 1.5 eV of the Fermi level the density of states, per eV and atom and averaged over about 0.1 eV, is highest (1.75) at −1.20 eV. It stays above half of that from −1.93 to −0.43 eV, which reaches beyond those 1.5 eV. Within 1.5 eV of the Fermi level it is lowest (0.55) at −0.10 eV.", "The remaining notes are on the crystal's structure and ground state.", "In its magnetic order, a distortion shifts atoms by up to 0.01 Å, which is averaged out in the structure that is given."]}, "run_times": {"this_property": ["Our DFT code, r²SCAN single point with density of states (12 atoms, 245 k-points, 1,404-point k-mesh for the density of states, spin-polarised): 46 s on 16 vCPUs (AMD EPYC)."]}}